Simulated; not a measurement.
{"formula": "Y2Ni2Al", "space_group": "Cmmm", "property": "plasma frequency and Fermi velocity", "method": {"name": "r²SCAN", "program": "The DFT code and BoltzTraP2 26.3.1", "known_error": "In our tests on 28 metals, its plasma frequencies missed the measured ones by 13% in the median and were mostly too high, most of all in the magnets Fe and FeSn, at 1.7 and 2.6 times the measured."}, "notes": ["BoltzTraP2 interpolated the bands from 904 irreducible k-points. The sums over the Fermi surface are at 300 K, without spin–orbit coupling. The plasma frequency is Drude's, unscreened. All electrons are taken to have one mean free path λ, which isn't calculated. Correlations that make electrons heavier are left out."], "caution": "The crystal's structure or ground state is in some doubt; see the notes after the results.", "structure": {"cell": {"a": 3.841, "b": 13.57, "c": 3.69}, "sites": [["Y", "4i", 0, 0.1321, 0], ["Ni", "4j", 0, 0.3041, 0.5], ["Al", "2c", 0.5, 0, 0.5]], "relaxed_in": "r²SCAN", "starting_structure": "a calculated one from the Alexandria database"}, "values": {"plasma_frequency_eV": 4.45, "rms_fermi_velocity_1e5_m_per_s": 5.27, "resistivity_times_mean_free_path_1e-16_ohm_m2": 13.6, "lowest_plasma_frequency_eV": 3.06, "highest_plasma_frequency_eV": 5.23, "resistivity_times_mean_free_path_along_best_axis_1e-16_ohm_m2": 9.68, "resistivity_times_mean_free_path_along_worst_axis_1e-16_ohm_m2": 25.6}, "ground_state": {"method": "r²SCAN", "program": "dft", "energy_above_hull_meV_per_atom": 49, "magnetic_order": "none"}, "notes_on_the_results": {"notes": ["The plasma frequency is 5.23 eV along a, 4.75 along c and 3.06 along b, with a root mean square of 4.45. On their own k-mesh, these sums have 0.53 states per eV and atom at the Fermi level.", "The resistivity times λ is 9.68 × 10⁻¹⁶ Ω m² along a, 12.8 along c and 25.6 along b, with a harmonic mean of 13.6.", "The remaining notes are on the crystal's structure and ground state.", "The crystal lies 49 meV per atom above another structure of this formula, one from the Materials Project in space group Immm."]}, "run_times": {"this_property": ["r²SCAN single point with band energies, 4 runs (5 atoms, 448 k-points): from 10 s (bands at 138 k-points) to 26 s (bands at 320 k-points) on 4 vCPUs (Intel Xeon), summing to 68 s.", "r²SCAN single point with band energies (5 atoms, 448 k-points, bands at 904 k-points): 9 s on 16 vCPUs (Intel Xeon).", "BoltzTraP2, band interpolation and Boltzmann transport, 3 runs (5 atoms, 6 bands): from 6 s (138 irreducible k-points) to 15 s (904 irreducible k-points) on 4 vCPUs (AMD EPYC), summing to 28 s.", "Together these used 8.8 vCPU-minutes."]}}